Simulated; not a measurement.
{"formula": "Ga3AlP4", "space_group": "P-43m", "property": "a dopant's or impurity's charge states, levels and formation energy", "of": {"defect": "interstitial Pd"}, "series": ["Guests between the atoms in Ga3AlP4 (P-43m)", "Pd between the atoms in different crystals"], "results": {"r²SCAN": {"method": {"name": "r²SCAN supercell at one k-point, searched from several starting structures in PBEsol, corrected for its size, and set against HSE06's band edges", "program": "VASP 6.6.1 for the supercells and the alignment of the band edges, and our DFT code for the host's permittivities, gap in HSE06 and competing phases, with our own scripts for the search, the relaxations and the size correction", "known_error": "As it's run here, against 10 measured levels of interstitials (all in Si or Ge), this method was 0.08 eV off on average, or 7% of the gap (18% at worst), where guessing mid-gap is 27% off. Any that it didn't find in the gap (2) count as at its edge. That passed our mark. As it's run here, against 33 measured levels of 4d and 5d metals on a site (21 in Si or Ge), this method was 0.18 eV off on average, or 14% of the gap (35% at worst), and mostly too high, where guessing mid-gap is 26% off. Any that it didn't find in the gap (5) count as at its edge. That passed our mark. The tests of the method as it's run here weren't blind: the calculation, and our rules for which values count, were refined after results on those cases had been seen, though nothing was fitted to them. Formation energies were checked only for 8 interstitial 3d metals in Si, and were 0.43 eV (16%) from measured ones on average, and mostly too low.", "formation_energies": "They are VASP's, all lowered by 0.04 eV, which is our DFT code's difference from it on single points at a charge of 0, each with its own elements. That is because VASP's PAW files here are lighter."}, "values": {"host_band_gap_in_HSE06_eV": 2.29, "stable_charges": [1, 0], "further_charges_may_be_stable": true, "transition_levels": [{"charges": "+1/0", "above_valence_band_eV": 0.04, "below_conduction_band_eV": 2.24}], "formation_energy_with_fermi_level_at_valence_band_top_eV": {"+3": 2.78, "+2": 2.1, "+1": 1.91, "0": 1.95}, "formation_energy_with_fermi_level_in_mid_gap_eV": 1.95, "growth_for_these_energies": {"favours_the_defect": "most", "chemical_potentials_from_elements_at_0_K_eV": {"Pd": -0.74}, "in_equilibrium_with": ["solid PdP₂ from the Materials Project", "solid AlP from the Materials Project", "solid PdAl from the Materials Project"]}, "unpaired_electrons": {"+1": 1, "0": 0}}, "bader_charges": {"method": "Bader's partition of r²SCAN's density in our DFT code, on VASP's structures and spins, in units of e. They are usually much smaller than formal charges.", "by_the_cell's_charge": {"+1": {"guest": -0.25, "nearest_neighbours": [{"element": "Ga", "count": 2, "mean_charge": 0.9, "in_the_perfect_crystal": 0.92}, {"element": "Al", "count": 1, "mean_charge": 2.21, "in_the_perfect_crystal": 2.21}, {"element": "P", "count": 4, "mean_charge": -1.13, "in_the_perfect_crystal": -1.24}]}, "0": {"guest": -0.32, "nearest_neighbours": [{"element": "Ga", "count": 4, "mean_charge": 0.92, "in_the_perfect_crystal": 0.92}, {"element": "Al", "count": 2, "mean_charge": 2.22, "in_the_perfect_crystal": 2.21}, {"element": "P", "count": 4, "mean_charge": -1.21, "in_the_perfect_crystal": -1.24}]}}}, "second_code": {"method": "Our DFT code repeated the stable states in r²SCAN as single points on VASP's structures and spins, with its own PAW files and its own energies of the elements. It then searched each for a lower electronic state, with the spin free and the atoms held. The structures, the band edges, any change in a larger supercell and any hydrogen-like estimate are taken from the first calculation, so those aren't checked.", "levels_above_valence_band": {"(+1/0)": {"VASP_eV": 0.04, "dft_eV": 0.04, "difference_as_percent_of_the_gap": -0.3}}, "formation_energy_from_the_elements_in_mid_gap": {"VASP_eV": 1.25, "dft_eV": 1.21, "difference_as_percent": -3.1}, "search_by_charge": {"+1": "It found no state more than 0.05 eV lower.", "0": "It found no state more than 0.05 eV lower."}}, "g0w0": {"method": "Our DFT code ran G₀W₀ from r²SCAN, without spin–orbit coupling, on the host's own cell, with a k-mesh of 3×3×3, and on the defect's closed shells, with the supercell's 48 sites and one k-point. A closed shell's quasiparticle gives the level with the atoms held, and our own code corrects that for the cell's size, taking its charge as a point. VASP's energy of the relaxation that follows is added where an electron leaves, and subtracted where one arrives. A level that takes several electrons at once is the mean of its steps. These levels weren't converged in the cell's size or checked against measurements, and a d or f level can depend strongly on the functional from which G₀W₀ starts.", "host's_gap_eV": 2.5, "levels": {"(+1/0)": {"r²SCAN's_level_as_percent_of_HSE06's_gap": 2, "G₀W₀'s_level_above_its_valence_band_eV": 0.02, "as_percent_of_its_gap": 1, "steps": [{"from_charge": 0, "to_charge": 1, "G₀W₀'s_level_with_the_atoms_held_eV": -0.15, "r²SCAN's_relaxation_energy_eV": 0.17}]}}}}, "HSE06": {"method": {"name": "HSE06 supercell at one k-point, with the atoms relaxed from where r²SCAN left them after a search in PBEsol, and corrected for its size", "program": "Our DFT code, after the semilocal runs in VASP 6.6.1, with our own scripts for the search, the relaxations and the size correction", "known_error": "As it's run here, against 9 measured levels of interstitials (all in Si or Ge), this method was 0.13 eV off on average, or 12% of the gap (28% at worst), where guessing mid-gap is 26% off. Any that it didn't find in the gap (2) count as at its edge. That missed our pass mark, since it lacked over a fifth of the levels. It gave no value for 1 more. As it's run here, against 33 measured levels of 4d and 5d metals on a site (21 in Si or Ge), this method was 0.12 eV off on average, or 10% of the gap (32% at worst), and mostly too high, where guessing mid-gap is 26% off. Any that it didn't find in the gap (6) count as at its edge. That passed our mark. The tests of the method as it's run here weren't blind: the calculation, and our rules for which values count, were refined after results on those cases had been seen, though nothing was fitted to them."}, "values": {"host_band_gap_eV": 2.29, "stable_charges": [0], "further_charges_may_be_stable": true, "transition_levels": []}}, "DD-RSH-CAM": {"method": {"name": "DD-RSH-CAM supercell at one k-point, with the atoms relaxed from where r²SCAN left them after a search in PBEsol, and corrected for its size", "program": "Our DFT code, after the semilocal runs in VASP 6.6.1, with our own scripts for the search, the relaxations and the size correction", "known_error": "As it's run here, against 9 measured levels of interstitials (all in Si or Ge), this method was 0.23 eV off on average, or 20% of the gap (54% at worst), and mostly too high, where guessing mid-gap is 26% off. Any that it didn't find in the gap (2) count as at its edge. That missed our pass mark, since it lacked over a fifth of the levels. It gave no value for 1 more. As it's run here, against 31 measured levels of 4d and 5d metals on a site (21 in Si or Ge), this method was 0.17 eV off on average, or 13% of the gap (32% at worst), and mostly too high, where guessing mid-gap is 25% off. Any that it didn't find in the gap (6) count as at its edge. That passed our mark. It gave no value for 2 more. The tests of the method as it's run here weren't blind: the calculation, and our rules for which values count, were refined after results on those cases had been seen, though nothing was fitted to them."}, "values": {"host_band_gap_eV": 2.37, "stable_charges": [0], "further_charges_may_be_stable": true, "transition_levels": []}}}, "agreement": "The functionals r²SCAN, HSE06 and DD-RSH-CAM disagree on whether this defect can turn positive (a donor level): in r²SCAN it is stable at a charge of +1 and 0; in HSE06 and DD-RSH-CAM at 0. A level counts here however deep it is, and needn't dope the crystal. Further charges may be stable in each. No level has a value in two of them. These results aren't independent: the hybrids start from r²SCAN's structures and spins, or from each other's, and try no other charge, and r²SCAN takes HSE06's band edges.", "formation_energy_from_the_elements_in_mid_gap": {"about": "The guest comes from its element at 0 K, and any atom that it replaces returns to its own, so no compound limits their chemical potentials. The Fermi level is in the middle of HSE06's gap, and each method has its own lowest charge there. The elements have r²SCAN's structures and magnetic orders in each method, but for weak moments and moves worth under 0.05 eV, and any change that r²SCAN found in a larger supercell is added in each. Unless it's noted otherwise, the r²SCAN and rev-vdW-DF2 values are VASP's, shifted by our DFT code's difference from it on single points in r²SCAN. The HSE06 value comes from the same code and supercells as its levels, with no dispersion forces. The rev-vdW-DF2 value comes from single points in VASP on r²SCAN's structures and spins, at each charge within 0.5 eV of the lowest in r²SCAN. HSE06's and rev-vdW-DF2's formation energies haven't been checked against measurements. HSE06's value rests on elemental Pd, and a hybrid is poorly suited to a metal with partly filled d bands.", "r²SCAN": {"program": "VASP, shifted towards our DFT code", "charge": 0, "energy_eV": 1.21}, "HSE06": {"program": "our DFT code", "charge": 0, "energy_eV": 0.82, "by_charge_with_fermi_level_at_valence_band_top_eV": {"0": 0.82}}, "rev-vdW-DF2": {"program": "VASP, shifted towards our DFT code", "charge": 0, "energy_eV": 1.18}, "agreement": {"on_the_sign": "they agree", "spread_eV": 0.39, "spread_as_percent_of_the_mean_size": 36}}, "explaining_quantities": {"about": "These are for the first supercell, and the charges that came out stable, except those whose energy is only an estimate. Each functional relaxes from the last one's structure, and stops once it's predicted to gain under 8 meV more (16 in r²SCAN, after its first step), so distances may be a few hundredths of an Å off its own minimum, or still the last one's. One k-point can split bonds that should be equal, by as much as 6% for a soft centre in a narrow gap, and so a splitting of that size doesn't show a real distortion. A guest's move off its site may be false too. Orbitals are Kohn–Sham ones at the supercell's one k-point, which misses the band edges, and count from that functional's own valence-band top with no correction for the cell's charge, so they aren't transition levels. The nearest atoms needn't all be bonded.", "host_band_edges_on_r²SCAN's_structure_with_the_mean_potentials_aligned": {"r²SCAN": {"valence_band_top_eV": 0.0, "conduction_band_bottom_eV": 1.89}, "HSE06": {"valence_band_top_eV": -0.26, "conduction_band_bottom_eV": 2.03}}, "host_static_permittivity_in_r²SCAN_principal_values": [10.9, 10.9, 10.9], "r²SCAN": {"moments_and_shares": "within VASP's atomic spheres", "by_charge": {"+1": {"no_atom_moved_in_this_functional": true, "nearest_atoms_Å": {"P": [2.36, 2.41, 2.44, 2.73], "Ga": [2.57, 2.62], "Al": [2.62, 2.94]}, "largest_move_of_a_host_atom_Å": 0.16, "the_cell's_moment_μB": 1, "moment_on_the_guest_μB": 0.22, "highest_filled_orbital": {"eV": -0.34, "percent_on_the_guest": 24}, "lowest_empty_orbital": {"eV": -0.01, "percent_on_the_guest": 33}}, "0": {"no_atom_moved_in_this_functional": true, "nearest_atoms_Å": {"P": [2.47, 2.48, 2.48, 2.48], "Al": [2.72, 2.73], "Ga": [2.74, 2.74, 2.76, 2.77]}, "largest_move_of_a_host_atom_Å": 0.12, "the_cell's_moment_μB": 0, "highest_filled_orbital": {"eV": -0.16, "percent_on_the_guest": 36}, "lowest_empty_orbital": {"eV": 2.05, "percent_on_the_guest": 15}}}}, "HSE06": {"moments_and_shares": "Hirshfeld's and Voronoi's, in our DFT code", "by_charge": {"0": {"no_atom_moved_in_this_functional": true, "nearest_atoms_Å": {"P": [2.47, 2.48, 2.48, 2.48], "Al": [2.72, 2.73], "Ga": [2.74, 2.74, 2.76, 2.77]}, "largest_move_of_a_host_atom_Å": 0.12, "the_cell's_moment_μB": 0, "highest_filled_orbital": {"eV": -0.24, "percent_on_the_guest": 18}, "lowest_empty_orbital": {"eV": 2.5, "percent_on_the_guest": 5}}}}, "DD-RSH-CAM": {"moments_and_shares": "Hirshfeld's and Voronoi's, in our DFT code", "by_charge": {"0": {"nearest_atoms_Å": {"P": [2.47, 2.47, 2.48, 2.48], "Al": [2.73, 2.73], "Ga": [2.74, 2.75, 2.77, 2.77]}, "largest_move_of_a_host_atom_Å": 0.12, "the_cell's_moment_μB": 0, "highest_filled_orbital": {"eV": -0.28, "percent_on_the_guest": 14}, "lowest_empty_orbital": {"eV": 2.63, "percent_on_the_guest": 5}}}}}, "structure": {"host": {"relaxed_in": "r²SCAN", "relaxed_by": "our DFT code", "cell": {"a": 5.459}, "sites": [["Ga", "3c", 0, 0.5, 0.5], ["Al", "1a", 0, 0, 0], ["P", "4e", 0.25, 0.25, 0.25]], "starting_structure": "an ordered model of a disordered alloy, made by putting other elements into a structure from the Materials Project or the Crystallography Open Database and relaxing it with the learned potential PET-OMat"}, "defect_in_r²SCAN": {"supercell_vectors_Å": [[-5.459, -5.459, 5.459], [-5.459, 5.459, 5.459], [-5.459, 0.0, -10.919]], "the_16_nearest_atoms_from_the_guest_by_charge_Å": {"+1": [["P", -1.15, 1.65, 1.24], ["P", -1.16, -1.28, -1.68], ["P", 1.73, -1.21, 1.22], ["Ga", -2.56, 0.1, -0.26], ["Al", 0.24, -2.6, -0.2], ["Ga", 0.28, 0.16, 2.6], ["P", 1.63, 1.53, -1.57], ["Al", 0.26, 2.92, -0.2], ["Ga", 0.24, 0.17, -2.97], ["Ga", 3.05, 0.18, -0.19], ["P", -3.85, -1.21, 1.18], ["P", -1.11, -1.21, 3.89], ["P", -1.11, -3.94, 1.17], ["Ga", -2.46, -2.56, 2.51], ["P", -3.84, 1.55, -1.57], ["P", 1.65, 1.56, 3.9]], "0": [["P", 1.43, -1.43, 1.42], ["P", -1.44, 1.44, 1.42], ["P", -1.43, -1.42, -1.45], ["P", 1.42, 1.43, -1.44], ["Al", 2.72, 0.02, 0.0], ["Al", -2.73, 0.02, -0.03], ["Ga", 0.01, 0.02, 2.74], ["Ga", 0.0, -2.74, -0.01], ["Ga", -0.01, 2.76, -0.01], ["Ga", -0.02, 0.02, -2.77], ["P", -1.36, -1.35, 4.08], ["P", -4.1, -1.34, 1.33], ["P", 4.1, -1.34, -1.35], ["P", -1.36, -4.09, 1.35], ["P", 4.09, 1.38, 1.36], ["P", 1.37, 1.38, 4.08]]}}}, "notes": {"on all the methods": ["Charges from +4 to 0 were calculated, in a supercell of 48 atoms whose images lie 9.5 Å apart. There, at one mean-value k-point, away from Γ, VASP relaxed 107 defect structures with PBEsol, and then, with r²SCAN, the best at each charge that the defect held. A relaxation stops, often at its first step in the second functional, once it is predicted to gain under 4 meV more in the first or 8 meV in the second (16 after its first step), and that gain is counted. One that runs out of steps may have up to 50 meV left. The size correction (after Kumagai and Oba) uses a static permittivity of 10.9. Of the structures in PBEsol, 72 began from random places, at charges of +2, +1 and 0. An earlier best structure at each such charge was also relaxed further in PBEsol, towards a tolerance of 0.2 meV. Where PBEsol left other forms near the best there, the lowest few were relaxed in r²SCAN too. Last, four in PBEsol began from the best structure of a nearby charge. That stage, with its finds carried to nearby charges, lowered the first supercell's own state by 0.06 eV at +1.", "With r²SCAN, VASP also ran the states that are stable or nearly so in a larger supercell, of 96 atoms whose images lie 13.4 Å apart, but at a charge of +1, a carrier that was held in the first cell didn't stay localised there by our test, which can be too strict. So they all keep the first cell's energies, of which that state's is less sure than usual.", "Only its likeliest places and some random ones were calculated, so a lower one may have been missed.", "A guest that takes a host atom's site, and leaves that atom between the others, can count as this defect too, but the search often misses such forms. The values aren't compared with those of the two as separate defects, which may cost less.", "Only the nearest neighbours are listed, so longer bonds may be left out.", "Every value leaves out spin–orbit coupling, which in r²SCAN narrows the host's gap by 0.02 eV (1%).", "The host was relaxed with its symmetry kept. On a coarser k-mesh that both codes took, VASP's gap with the supercell's PAW files differs from our DFT code's in HSE06 by +0.000 eV (+0.0%), and in DD-RSH-CAM by +0.007 eV (+0.3%).", "DD-RSH-CAM's share of exact exchange comes from the electronic permittivity in r²SCAN, and wasn't made self-consistent. Fitted to the screening in the random-phase approximation on r²SCAN's bands, its inverse range is 1.25 Å⁻¹.", "The search can still miss a lower structure. In 91 settled defects of a random sample, twelve further random starting structures at each charge that they held lowered the least energy at some Fermi level by over 0.1 eV in 11, in r²SCAN's first supercell. The median of those falls was 0.4 eV (17% of the gap), and the largest 1.9 eV. Counting unstable charges too, 27 of 424 states fell by over 0.1 eV. This record's search had one more round than was tested there, and how often that still misses a structure wasn't measured.", "At a charge of +1, the search's last stage replaced its earlier state, for a gain of under 0.5 eV. That earlier state could still be the lower in a larger supercell or a hybrid.", "To scale any error here, 0.1 eV is 4.4% of this crystal's gap in HSE06. The tests and other runs of ours that the methods' notes cite mostly used earlier builds of the programs."], "on r²SCAN": ["Aligned by the mean electrostatic potential, HSE06's valence-band top lies 0.26 eV below r²SCAN's, and its conduction-band bottom 0.14 eV above r²SCAN's, whose gap is 1.89 eV with the supercell's settings. Unless it is said below, a deep level stays put while those edges move, so its depth changes by that edge's shift.", "At a charge of +1, with one unpaired electron and 51% of the atoms' spin on one Pd and one P, it has 4 P at 2.36 to 2.73 Å, 2 Ga at 2.57 to 2.62 Å and 1 Al at 2.62 Å. At a charge of 0, it has 4 P at 2.48 Å, 2 Al at 2.72 Å and 4 Ga at 2.74 to 2.77 Å.", "These energies put the crystal 3 meV per atom above its competing phases of other formulas, which is within the functional's error, so it is taken as level with them, which narrows the chemical potentials' range or fixes them. From its element at 0 K, whatever else that would form, it costs 0.74 eV less.", "Where Pd has a partly filled d or f shell, its levels are less sure, since r²SCAN misplaces such a shell. No run was made at a negative charge, since the search stops where PBEsol shows no level of the defect's own for more electrons, so such a state isn't ruled out.", "These numbers aren't settled, and are only for information. With the Fermi level at the valence-band top, the formation energy came out at 3.75 eV at a charge of +4.", "At a charge of +3 and +2, where it isn't stable, the last carriers may be the band's own, which only so small a cell holds near the defect. The size correction reaches 1.9 eV, so the energy at a charge of +3 is less sure. The level (+1/0) lies inside r²SCAN's own valence band, and would leave the gap if it moved with that edge to HSE06's. The level (+1/0) lies so near the valence-band top that the charge +1 may not be stable.", "The chemical potentials rest on energies at 0 K in r²SCAN, by our DFT code, of the elements, the host and any competing phases, each relaxed within its symmetry and searched for lower magnetic states in small cells. Those phases were picked from lists of known and predicted crystals by earlier calculations and learned potentials' estimates, so one may have been missed. Unmeasured cells that seem to be only the host with a little of the guest weren't counted."], "on HSE06": ["Our DFT code then relaxed the perfect cell and six of the defect's structures in HSE06, on the same lattice. The perfect cell's atoms hardly moved. The valence-band top and the gap of 2.29 eV are HSE06's by our DFT code for the crystal's own cell, whose atoms were relaxed likewise, but on a k-mesh and with its symmetry kept. That hardly changed the gap.", "At each structure's end our DFT code searched for a lower electronic state, with the net spin free. The atoms were held in that search, so it can miss a state that is lower only once they have moved. For the states that count it found none more than 0.03 eV lower.", "The defect is neutral at every Fermi level, with no level found in the gap. No positive state was found to be stable in the gap (though the crossing (+1/0) lies only 0.06 eV inside the valence band). No negative state was found to be stable in the gap.", "Counting from the valence-band top, the study from r²SCAN's energies, in the same gap, has (+1/0) at 0.04 eV.", "At a charge of 0, it has 4 P at 2.48 Å, 2 Al at 2.72 Å and 4 Ga at 2.74 to 2.77 Å.", "The defect's own relaxation in HSE06 gained 0.02 eV at +4, 0.01 eV at +3, 0.01 eV at +2, 0.02 eV at +1 and 0.00 eV at 0.", "Where Pd has a partly filled d or f shell, its levels are less sure, since its starting structures and spins come from semilocal functionals, and a hybrid too can misplace such a shell. No run was made at a negative charge, since the search stops where PBEsol shows no level of the defect's own for more electrons, so such a state isn't ruled out."], "on DD-RSH-CAM": ["Our DFT code then relaxed the perfect cell and six of the defect's structures in DD-RSH-CAM, on the same lattice. The perfect cell's atoms moved by up to 0.01 Å, which gained 0.01 eV, and the defect's structures were given the same moves beforehand. The valence-band top and the gap of 2.38 eV are DD-RSH-CAM's by our DFT code for the crystal's own cell, whose atoms were relaxed likewise, but on a k-mesh and with its symmetry kept. That widened the gap by 0.01 eV. DD-RSH-CAM's share of exact exchange falls from 100% at short range to 11% at long range, which is the inverse of the crystal's electronic permittivity, and is half way between at 0.4 Å.", "At each structure's end our DFT code searched for a lower electronic state, with the net spin free. The atoms were held in that search, so it can miss a state that is lower only once they have moved. For the states that count it found none more than 0.03 eV lower.", "The defect is neutral at every Fermi level, with no level found in the gap. No positive state was found to be stable in the gap (though +1 misses by under 0.01 eV). No negative state was found to be stable in the gap.", "Counting from the valence-band top, the study from r²SCAN's energies, in HSE06's gap of 2.3 eV, has (+1/0) at 0.04 eV. That puts (+1/0) 2.24 eV below HSE06's conduction-band bottom.", "At a charge of 0, it has 4 P at 2.48 Å, 2 Al at 2.73 Å and 4 Ga at 2.74 to 2.77 Å.", "The defect's own relaxation in DD-RSH-CAM gained 0.02 eV at +4, 0.02 eV at +3, 0.02 eV at +2, 0.01 eV at +1 and 0.00 eV at 0.", "Where Pd has a partly filled d or f shell, its levels are less sure, since its starting structures and spins come from semilocal functionals, and a hybrid too can misplace such a shell. No run was made at a negative charge, since the search stops where PBEsol shows no level of the defect's own for more electrons, so such a state isn't ruled out."]}, "run_times": ["HSE06 single point, with a search for lower states, in our DFT code (48 atoms): 100 s on 8 vCPUs (AMD EPYC).", "HSE06 relaxation, with a search for lower states, in our DFT code, 7 runs (48 to 49 atoms): 98 to 305 s each on 8 vCPUs (AMD EPYC, Intel Xeon).", "HSE06 band edges of the host in our DFT code, 2 runs (8 atoms): 13 s each on 16 vCPUs (AMD EPYC).", "HSE06 relaxation of the host's own cell in our DFT code (8 atoms): 9 s on 8 vCPUs (AMD EPYC).", "DD-RSH-CAM single point, with a search for lower states, in our DFT code (48 atoms): 170 s on 8 vCPUs (Intel Xeon).", "DD-RSH-CAM relaxation, with a search for lower states, in our DFT code, 7 runs (48 to 49 atoms): 154 to 457 s each on 8 vCPUs (AMD EPYC, Intel Xeon).", "DD-RSH-CAM band edges of the host in our DFT code, 2 runs (8 atoms): 11 s each on 16 vCPUs (AMD EPYC).", "DD-RSH-CAM relaxation of the host's own cell in our DFT code (8 atoms): 35 s on 8 vCPUs (Intel Xeon).", "HSE06 single point of a reference in our DFT code (1 atoms): 12 s on 8 vCPUs (AMD EPYC).", "r²SCAN single point, with a search for lower states, in our DFT code, 3 runs (48 to 49 atoms): 28 to 55 s each on 8 vCPUs (AMD EPYC, Intel Xeon).", "r²SCAN single point of a reference in our DFT code (1 atoms): 3 s on 8 vCPUs (AMD EPYC).", "G₀W₀ of the host in our DFT code (8 atoms): 12 s on 16 vCPUs (Intel Xeon).", "G₀W₀ of a doped supercell in our DFT code (49 atoms): 101 s on 16 vCPUs (Intel Xeon)."]}